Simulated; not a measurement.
{"material": "amorphous In₇₂Hf₂₈ oxide", "nominal_atomic_percent": {"Hf": 10.61, "In": 27.27, "O": 62.12}, "how_its_cells_were_made": "The learned potential PET-MAD-S 1.6 cooled 6 melts of about 102 atoms (starting temperature 4200 to 4500 K) at 92 to 98 K/ps, with its pressure corrected to DFT's, to 45% of their starting temperature, and then to 300 K in a few ps. VASP, in r²SCAN+rVV10 without spin, then relaxed each glass's atoms and volume at 0 K. Springs kept the hot anions from pairing. So fast a quench leaves more disorder than a real glass has, and the composition may really crystallise or unmix.", "cells": 6, "density": {"method": "The volume that VASP's r²SCAN+rVV10 gave after the learned potential's quench.", "known_error": "It was 4% from the measured density (root mean square) in 45 oxide glasses and dense films.", "g_per_cm3": 7.71}, "thermal_conductivity": {"method": "Calculated by the harmonic theory of Allen and Feldman, in r²SCAN+rVV10 without spin, by our plane-wave PAW DFT code. That relaxed each cell's atoms again at its volume, to 0.003 eV/Å, and found its force constants by perturbation theory, at 500 eV and Γ. They were interpolated to 4×4×4 wavevectors, with the long-ranged forces of the Born charges. A mode's diffusivity sums its couplings to the others by the heat flux, and we gave that sum's delta function a Gaussian's standard deviation of 0.96 to 1 meV, which is four spacings of the lower half of the modes. The modes have Bose–Einstein statistics, and the structure is frozen at every temperature. Anharmonicity, the long free paths of sound waves, any electrons' heat and a film's interfaces are left out.", "known_error": "It usually reads low, and it failed its check on films. For about 55 bulk oxide glasses at room temperature, it gave a median 0.8 of the measured value, and 0.65 to 1.1 for eight in ten. About a quarter of those were measured as diffusivities, which we multiplied by our own heat capacities. For 19 oxide and nitride films the median was 0.8 too, but that range was 0.5 to 1.6, and it predicted the changes between one laboratory's films no better than assuming none. In–Zn and In–Ga–Zn oxides read 0.45 to 0.75, and no oxide of Hf or Zr could be checked. Other temperatures are nearly unchecked, and the cold values can be much lower still, as Si₃N₄'s was at 100 K.", "numerical_tests": "In tests on three to fourteen oxide cells each, other k-points, a higher cutoff or HSE06 moved the value at 300 K by under 2%. Twice the atoms moved Al₂O₃'s by 2%, and SiO₂'s by −1 ± 8%. VASP's force constants, with our own sum, agreed within 3% in two cells.", "cautions": ["Some of these results are doubtful; see the notes after them."], "at_300_k_w_per_m_k": 0.824, "its_standard_error_over_the_cells": 0.01, "by_cell_at_300_k_w_per_m_k": {"1": 0.791, "2": 0.874, "3": 0.847, "4": 0.832, "5": 0.795, "6": 0.802}, "thermal_diffusivity_at_300_k_mm2_per_s": 0.327, "by_temperature_w_per_m_k": {"100 K": 0.442, "150 K": 0.592, "200 K": 0.699, "250 K": 0.773, "300 K": 0.824, "400 K": 0.885, "500 K": 0.918, "600 K": 0.937}, "notes_on_the_results": {"cautions": ["In cells 3 and 5, the Bragg reflections are near or over our limit for a glass, so there may be some crystalline order."]}}, "minimum_thermal_conductivity": {"method": "Cahill and Pohl's formula, for comparison, with the speeds of sound from Voigt's averages of VASP's r²SCAN+rVV10 elastic constants. For those a learned potential proposed how the ions follow a strain.", "known_error": "For about 75 oxides and nitrides, the value at 300 K was a median 1.0 times the measured one, and 0.7 to 1.6 for eight in ten. Such cells' Young's moduli average about a fifth under the measured ones, so the speeds are probably a tenth low.", "longitudinal_and_transverse_speeds_km_per_s": [4.8, 2.42], "at_300_k_w_per_m_k": 0.88, "at_high_temperature_w_per_m_k": 0.97}, "thermodynamics": {"method": "Our harmonic sums over the same r²SCAN+rVV10 modes of our DFT code, at constant volume.", "known_error": "They weren't checked against measurements. They leave out anharmonicity, expansion, the glass transition and the configurational entropy.", "heat_capacity_j_per_g_k": {"100 K": 0.148, "150 K": 0.214, "200 K": 0.264, "250 K": 0.301, "300 K": 0.327, "400 K": 0.359, "500 K": 0.377, "600 K": 0.387}, "vibrational_entropy_at_300_k_j_per_k_and_mole_of_atoms": 22.1, "zero_point_energy_mev_per_atom": 61.6}, "vibrations": {"method": "Our sums over the same harmonic r²SCAN+rVV10 modes and Allen–Feldman diffusivities of our DFT code, with the cells pooled. A participation ratio is 1 where all atoms share a mode's energy equally.", "known_error": "They weren't checked against measurements. In four cells of various glasses, VASP's wavenumbers agreed within about 5 cm⁻¹ (root mean square). So small a cell describes the lowest band poorly, and overstates a localised mode's participation ratio.", "columns": ["per cent of the modes", "their mean diffusivity in mm²/s", "per cent of the conductivity at 300 K", "their mean participation ratio at Γ", "per cent of the infrared intensity at Γ, by the Born charges of every cell"], "by_wavenumber_per_cm": {"0 to 50": [2.1, 0.766, 6.1, 0.16, 0.3], "50 to 100": [9.9, 0.443, 16.8, 0.27, 1.3], "100 to 150": [11.8, 0.404, 18.0, 0.3, 2.1], "150 to 200": [9.7, 0.358, 12.7, 0.35, 4.5], "200 to 250": [8.6, 0.255, 7.8, 0.36, 7.2], "250 to 300": [6.8, 0.227, 5.2, 0.33, 10.8], "300 to 350": [6.8, 0.27, 5.9, 0.31, 13.1], "350 to 400": [6.8, 0.296, 6.0, 0.29, 17.1], "400 to 450": [7.0, 0.322, 6.2, 0.3, 15.6], "450 to 500": [7.0, 0.3, 5.4, 0.31, 9.1], "500 to 550": [6.6, 0.266, 4.1, 0.28, 7.0], "550 to 600": [5.8, 0.228, 2.8, 0.25, 4.4], "600 to 650": [4.6, 0.211, 1.9, 0.21, 3.4], "650 to 700": [3.4, 0.136, 0.8, 0.13, 1.7], "700 to 750": [2.0, 0.082, 0.3, 0.09, 1.4], "750 to 800": [0.9, 0.025, 0.0, 0.05, 0.8], "800 to 850": [0.2, 0.012, 0.0, 0.03, 0.1]}}, "dielectric_response": {"method": "Perturbation theory in r²SCAN+rVV10 by our DFT code, on a shifted 2×2×2 mesh, with the ions' part from the harmonic modes at Γ. One soft mode can dominate that part in a cell, so these are medians over every cell.", "known_error": "These weren't themselves checked against measurements. In 356 oxide cells both constants were a median 2% above those of a method in VASP, whose static constant erred by about 25% against measured oxides. That one was 1.6 to 1.8 times too high for five of nine films with much La or Zr, and only 0.4 to 0.6 of the four highest measured constants, those of Nb₂O₅, SrTa₂O₆, LaLuO₃ and a bismuth borate.", "electronic_dielectric_constant": 4.4, "static_dielectric_constant": 18.6, "mean_born_charges_e": {"Hf": 4.91, "In": 3.32, "O": -2.3}}, "run_times": ["r²SCAN+rVV10 relaxation, perturbation theory with a field and Allen–Feldman sums in our DFT code, 6 runs (100 to 103 atoms): 672 to 846 s each on 16 vCPUs (AMD EPYC)."]}